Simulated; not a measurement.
{"formula": "LaScO3", "space_group": "Pnma", "property": "band gap under pressure", "method": {"name": "r²SCAN, from cells of slightly less and more volume with the shape and atoms relaxed, at 0 K", "program": "dft", "known_error": "In our tests of r²SCAN on nine mostly stiff crystals without moments, the gap's dE/d ln V was on average 1.0 eV from the measured one and its dE/dP 7 meV per GPa, though a soft crystal's error per GPa can be many times that."}, "notes": ["The remaining notes are on the crystal's structure and ground state.", "The gap in r²SCAN is typically 20 to 30% too narrow, by our tests."], "structure": {"cell": {"a": 5.795, "b": 8.097, "c": 5.678}, "sites": [["La", "4c", 0.0439, 0.25, 0.4891], ["Sc", "4a", 0, 0, 0], ["O", "4c", 0.4678, 0.25, 0.5979], ["O", "8d", 0.2041, 0.5521, 0.7042]], "relaxed_in": "r²SCAN", "starting_structure": "a measured one from the Crystallography Open Database"}, "values": {"gap_slope_with_pressure_meV_per_GPa": 10.7, "gap_slope_with_log_volume_eV": -1.79, "least_direct_gap_slope_with_log_volume_eV": -1.79, "hydrostatic_bulk_modulus_GPa": 167}, "ground_state": {"method": "r²SCAN", "program": "dft", "energy_above_hull_meV_per_atom": 0, "band_gap_eV": 4.5, "magnetic_order": "none"}, "notes_on_the_results": {"notes": ["With 2% less and more volume (steps of 0.02 in ln V), and the shape and atoms relaxed, the pressure changes by +3.48 and −3.19 GPa, which is a bulk modulus of 167 GPa. Each 1% of volume changes a by 0.37%, b by 0.37% and c by 0.26%.", "The r²SCAN gap changes by +34 meV when squeezed and by −37 meV when stretched, so dE/d ln V is −1.79 eV and dE/dP is 10.7 meV per GPa.", "The gap stays direct, so the least direct gap has nearly the same slope."]}, "run_times": {"this_property": ["r²SCAN relaxation in a fixed cell, 6 runs (20 atoms, 150 k-points): from 7 s (1 step) to 66 s (6 steps) on 16 vCPUs, summing to 3.4 min.", "r²SCAN single point with band energies, 3 runs (20 atoms, 36 k-points, bands at 47 k-points): 8 to 13 s each on 16 vCPUs, summing to 31 s.", "Together these used 62 vCPU-minutes."]}}